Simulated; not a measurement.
{"guest": "As", "face": "CoSi₂(111)", "about": "As in place of Co, from the face inwards. That bears on whether it gathers at the face of a growing film of CoSi2, or is buried in it. The face was cut from the crystal with a = 5.35 Å, with Si outermost. ", "method": "Plane-wave PAW DFT in VASP 6.6.1, with its usual datasets at 450 eV. rev-vdW-DF2 made the structures, from the proposals of the learned potential PET-MAD. RPBE, BEEF-vdW and r²SCAN+rVV10 are single points on those, with all lengths scaled to each one's own lattice. The face is an ideal one, in a small cell with no other defect, and energies are electronic unless they say otherwise. The slab is Co16Si32, 10.7 Å thick with its lowest 12 atoms held, in a cell of 0.50 nm² by 24.3 Å. Its k-mesh is 3×3 for structures and 5×5 for energies, which are extrapolated from a Gaussian smearing of 0.2 eV, and have a dipole correction. The slab's runs have no spin, and each state was tested for a magnet from one start in rev-vdW-DF2. Against rev-vdW-DF2's, lengths are +0.7% in RPBE, +0.2% in BEEF-vdW, -0.7% in r²SCAN+rVV10. The guest is counted from AsH3 less 3/2 H2, in the gas, and the atom that it replaces from ferromagnetic solid Co, which needn't be in equilibrium with this compound.", "search": "One Co atom was replaced in each of 2 of its planes. At each site, PET-MAD relaxed 32 starts up to 1.5 Å off the site, and DFT the lowest one or two that stayed within 2.4 Å of it and left the other atoms on theirs. Any structure in which whole planes of the film had slid was set aside, even if lower, since these values are for the unfaulted film. The guest may be lower between the atoms, on top of the face, or where a neighbour has filled the site, none of which is sought here, and nor is any barrier.", "known_errors": ["Our check against measurements, mostly quoted ones, had only lone atoms in pure metals, with no halogen and only two on a lattice site. It added the interstitials' zero-point energies. For the deepest H's energy against the enthalpy of solution in the bulk, in 14 cases (H), rev-vdW-DF2 was off by a mean 0.11 eV (24% of their mean size), and by 21% in the changes between them, which met our mark. The first figure is 42% in RPBE, 52% in BEEF-vdW and 23% in r²SCAN+rVV10. For the face's state against the deepest, beside the enthalpy of segregation, in 15 cases (C, S, Si and H), rev-vdW-DF2 was off by a mean 0.29 eV (23% of their mean size), and by 56% in the changes between them, which missed our mark. The first figure is 25% in RPBE, 25% in BEEF-vdW and 30% in r²SCAN+rVV10. Those on a lattice site were off by 0.70 eV (50%) and 0.75 eV (79%), against measurements that we had marked beforehand as weak.", "In random samples, the differences between a case's states and tops moved by a mean 0.01 eV (1% of their mean size) and at most 0.10 eV, in 174 cases, with two more k-points each way in rev-vdW-DF2. Lone atoms' formation energies then moved by a mean 0.01 eV (1% of their mean size) and at most 0.14 eV, in 171 cases. The Bader charges' grid wasn't tested.", "Our DFT code, a second code with its own datasets, differed on the energies between states and tops by a mean 0.02 eV (1% of their mean size) and at most 0.14 eV, in 122 cases, and in r²SCAN+rVV10 by a mean 0.02 eV (1% of their mean size) and at most 0.15 eV, in 122 cases. It didn't repeat the formation energies.", "On lattice sites, a larger slab moved those differences in rev-vdW-DF2 by a mean 0.11 eV (13% of their mean size) and at most 0.53 eV, in 18 cases, and the formation energies by a mean 0.09 eV (5% of their mean size) and at most 0.59 eV, in 20 cases.", "Between the atoms, a larger slab moved those differences in rev-vdW-DF2 by a mean 0.08 eV (4% of their mean size) and at most 0.37 eV, in 9 cases, and the formation energies by a mean 0.05 eV (4% of their mean size) and at most 0.20 eV, in 9 cases.", "With three times the starts, on the same potential, 1 of 119 states and 1 of 15 tops were new or over 0.05 eV lower."], "sites": [{"site_under_the_outermost_atoms_Å": 0.7, "the_guest_lies": "beside or over the vacancy, rather than in it", "formation_energy_eV": {"rev-vdW-DF2": 0.19, "RPBE": 0.61, "BEEF-vdW": 0.24, "r²SCAN+rVV10": 0.2, "range": "0.42 eV, 135% of their mean size", "signs": "agree"}, "energy_over_that_at_3.8_Å_eV": {"rev-vdW-DF2": -1.27, "RPBE": -1.23, "BEEF-vdW": -1.39, "r²SCAN+rVV10": -1.25, "range": "0.16 eV, 12% of their mean size", "signs": "agree"}, "in_rev-vdW-DF2": {"move_off_the_site_Å": 1.99, "height_over_the_clean_face's_outermost_atoms_Å": 1.3, "nearest_neighbours_Å": {"Si": [2.49, 2.49, 2.49]}, "bader_charge_e": -0.42, "largest_move_of_a_film_atom_Å": 0.05, "it_and_its_neighbours_Å": "As 0.00 0.00 1.30; Si 0.00 2.13 0.01; Si -1.85 -1.07 0.01; Si 1.85 -1.07 0.01"}}, {"site_under_the_outermost_atoms_Å": 3.8, "the_guest_lies": "in the site", "formation_energy_eV": {"rev-vdW-DF2": 1.46, "RPBE": 1.83, "BEEF-vdW": 1.63, "r²SCAN+rVV10": 1.45, "range": "0.38 eV, 24% of their mean size", "signs": "agree"}, "in_rev-vdW-DF2": {"move_off_the_site_Å": 0.19, "height_over_the_clean_face's_outermost_atoms_Å": -3.59, "nearest_neighbours_Å": {"Si": [2.54, 2.54, 2.54, 2.56, 2.56, 2.56, 2.64, 2.67]}, "bader_charge_e": -1.0, "largest_move_of_a_film_atom_Å": 0.54, "it_and_its_neighbours_Å": "As 0.00 0.00 -3.59; Si 2.07 -1.20 -2.74; Si 0.00 2.40 -2.74; Si -2.07 -1.20 -2.74; Si 2.05 1.19 -4.55; Si -2.06 1.19 -4.55; Si 0.00 -2.37 -4.55; Si 0.00 0.00 -6.23; Si 0.00 0.00 -0.92"}}], "run_times": ["rev-vdW-DF2 single points on a crystal at several volumes in VASP, 2 runs (2 to 3 atoms): 390 to 432 s each on 16 vCPUs (AMD EPYC).", "RPBE single points on a crystal at several volumes in VASP, 2 runs (2 to 3 atoms): 37 to 76 s each on 16 vCPUs (AMD EPYC).", "BEEF-vdW single points on a crystal at several volumes in VASP, 2 runs (2 to 3 atoms): 399 to 445 s each on 16 vCPUs (AMD EPYC).", "r²SCAN+rVV10 single points on a crystal at several volumes in VASP, 2 runs (2 to 3 atoms): 148 to 214 s each on 16 vCPUs (AMD EPYC).", "a search with the learned potential PET-MAD, 3 runs (48 atoms): 49 to 67 s each on 16 vCPUs (AMD EPYC).", "rev-vdW-DF2 relaxation of a slab in VASP, with the learned potential PET-MAD choosing the steps, 4 runs (48 atoms): 300 to 347 s each on 16 vCPUs (AMD EPYC, Intel Xeon).", "rev-vdW-DF2 single point on a slab in VASP, with Bader's charges by critic2, 3 runs (48 atoms): 324 to 617 s each on 16 vCPUs (AMD EPYC, Intel Xeon).", "RPBE, BEEF-vdW and r²SCAN+rVV10 single points on a slab in VASP, 3 runs (48 atoms): 1,516 to 1,640 s each on 16 vCPUs (AMD EPYC).", "rev-vdW-DF2 test for spin in VASP, 3 runs (48 atoms): 479 to 663 s each on 16 vCPUs (AMD EPYC, Intel Xeon).", "rev-vdW-DF2 relaxation of a molecule, and its single points in four functionals, in VASP, 2 runs (2 to 4 atoms): 132 to 254 s each on 16 vCPUs (AMD EPYC)."]}